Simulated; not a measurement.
{"formula": "Ti2W5", "space_group": "R-3m", "property": "optical response and colour of a metal", "method": {"name": "r²SCAN", "program": "dft", "known_error": "In our tests on 21 metals, its reflectance near 633 nm missed the measured one by 4 percentage points in the median, but by 19 to 28 in copper, TiN and AuAl₂, and in an earlier test by 38 in VN."}, "notes": ["The spectrum is that of independent particles, without local fields or spin–orbit coupling. The free electrons' damping isn't calculated, but taken as 0.1 eV. The transitions between bands are smeared by 0.1 eV, and their lifetimes, which would smooth peaks and dips, are left out.", "A reflectance is a flat surface's at normal incidence, and the colour is that of its mirror reflection in daylight. They and ε are means over polarisations. The film is free-standing and has that mean ε, and the sunlight is AM1.5G. The sphere is far smaller than the wavelength, and a value for a range is a mean over photon energy.", "The lowest plasmon is taken as the first energy at which ε₁ rises through zero with an ε₂ under 2, or under 5 if that zero is sharp. The strongest peak of energy loss can lie far higher. Over 8 eV ε₁ often grazes zero, so the plasmon can be many eV wide, and another zero could have counted. Its energy hasn't been tested against measurement."], "values": {"unscreened_plasma_energy_of_free_electrons_eV": 5.55, "least_unscreened_plasma_energy_over_polarisations_eV": 5.31, "polarisation_of_plasmon_and_onset": "none, as they are those of the mean ε", "lowest_plasmon_eV": 15.63, "interband_onset_eV": null, "reflectance_percent": {"450 nm": 52, "550 nm": 56, "633 nm": 58, "650 nm": 59}, "permittivity_at_633_nm": {"ε1": -1.2, "ε2": 25}, "interband_ε2": {"0.5 eV": 90, "0.75 eV": 49, "1 eV": 38, "1.25 eV": 34, "1.5 eV": 27, "2 eV": 25, "3 eV": 18, "5 eV": 22}, "plasmonic_quality_−ε1/ε2_at_633_nm": 0.05, "colour_CIELAB": {"L*": 80, "a*": 0, "b*": 4, "C*": 4}, "sunlight_absorbed_by_an_opaque_piece_percent": 37, "daylight_through_a_10_nm_film_percent": 19, "width_of_hyperbolic_range_eV": 0.0, "absorption_of_a_small_sphere_in_water_um2_per_um3": {"400 to 700 nm": 12, "700 to 1350 nm": 4.4}, "mean_interband_ε2_from_800_to_2500_nm": 44}, "structure": {"cell": {"a": 4.481, "c": 19.14}, "sites": [["Ti", "6c", 0, 0, 0.4264], ["W", "3a", 0, 0, 0], ["W", "6c", 0, 0, 0.1457], ["W", "6c", 0, 0, 0.2846]], "relaxed_in": "r²SCAN", "starting_structure": "a guess, made by putting other elements into another crystal's structure, and relaxing or resizing it with learned potentials"}, "ground_state": {"method": "r²SCAN", "program": "dft", "energy_above_hull_meV_per_atom": 17, "magnetic_order": "none"}, "notes_on_the_results": {"notes": ["The free electrons' plasma energy is 5.55 eV (5.7 across c and 5.3 along c). The mean ε₁ first rises through zero at 2.56 eV, but with an ε₂ of 19 that is too damped to count as a plasmon. The lowest zero that is sharp, or has little loss, is the plasmon at 15.63 eV.", "Up to 8 eV, the mean ε₂ of the transitions between bands has a local peak of 23 at 5.2 eV. It is already over 1 at 0.3 eV, the lowest energy that is looked at, so no onset is given. A clear window, in which it stays under 1 just above the plasmon, is looked for only where the plasmon lies under 5 eV.", "The absorption of a small sphere of it in water has no strong, clear peak between 0.5 and 5 eV. The sphere's plasmon needs ε₁ near −3.5 and a small ε₂.", "From 2.52 eV to 2.65 eV, ε₁ is negative for one polarisation and positive for another, and that is the widest of several such stretches. But to count as hyperbolic it has to be larger in size than ε₂ in both, and no such range is 0.05 eV wide. Within that stretch it comes nearest at 2.59 eV, where ε is 0.58 + 19i across c and −0.56 + 20i along c."]}, "run_times": {"this_property": ["r²SCAN single point with independent-particle optics (7 atoms, 675 k-points, 69 empty bands): 6.7 min on 4 vCPUs (AMD EPYC)."]}}